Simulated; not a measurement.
{"formula": "SiAsTe3", "space_group": "R-3", "property": "point defect", "of": {"defect": "interstitial H"}, "method": {"name": "DD-RSH-CAM supercell at one k-point, with the atoms held where r²SCAN+rVV10 left them after a search in PBEsol, and corrected for its size", "program": "VASP 6.6.1, with our DFT code for the band gap and the permittivities, and pydefect 0.10.1 for the correction", "known_error": "Hydrogen's levels were 0.13 eV from measured ones on average in eight semiconductors."}, "notes": ["Charges from +1 to −1 were calculated, in a supercell of 50 atoms whose images lie 10.7 Å apart. There, at one mean-value k-point, away from Γ, VASP relaxed 13 defect structures with PBEsol, and then, with r²SCAN+rVV10, the best at each charge that the defect held. A relaxation stops, often at its first step in the second functional, once it is predicted to gain under 4 meV more in the first or 8 meV in the second, and that gain is counted. One that runs out of steps may have up to 50 meV left. The size correction (after Kumagai and Oba) uses a static permittivity of 12 to 66 by axis.", "Only its likeliest places were calculated, so a lower one may have been missed. Only the nearest neighbours are listed, so longer bonds may be left out.", "The remaining notes are on the crystal's structure and ground state.", "Without spin–orbit coupling, a narrow gap in r²SCAN+rVV10 of a compound of Sb, Te, Hg or Tl can be too wide as well as too narrow.", "With spin–orbit coupling a gap in r²SCAN+rVV10 is usually too narrow, so it needn't be nearer the real one than the gap without."], "values": {"host_band_gap_eV": 0.95, "stable_charges": [1, -1], "transition_levels": [{"charges": "+1/-1", "above_valence_band_eV": 0.18, "below_conduction_band_eV": 0.77}]}, "structure": {"cell": {"a": 6.964, "c": 21.235}, "sites": [["Si", "6c", 0, 0, 0.0537], ["As", "6c", 0, 0, 0.3317], ["Te", "18f", 0.0026, 0.3488, 0.9127]], "relaxed_in": "r²SCAN+rVV10", "starting_structure": "a guess, made by putting other elements into another crystal's structure, and relaxing or resizing it with learned potentials"}, "ground_state": {"method": "r²SCAN+rVV10", "program": "our DFT code", "energy_above_hull_meV_per_atom": 2, "magnetic_order": "none"}, "notes_on_the_results": {"notes": ["VASP then ran DD-RSH-CAM on three of the defect's structures and on the perfect cell, with the atoms held. Those are the states that were stable in r²SCAN or might become so, and the hybrid hasn't tested any other charge. The valence-band top is the perfect cell's highest level, moved by r²SCAN's step from its k-point to the true top, and the gap of 1.0 eV is DD-RSH-CAM's by our DFT code. These values leave out spin–orbit coupling, which narrows the ground state's gap by 0.11 eV. DD-RSH-CAM's share of exact exchange falls from 100% at short range to 6% at long range, which is the inverse of the crystal's electronic permittivity, and is half way between at 0.4 Å.", "As the Fermi level rises through the gap, the defect's charge goes from +1 to −1. (+1/−1) lies 0.18 eV above the valence-band top and 0.77 eV below the conduction-band bottom. It takes more than one electron at once (negative U), and there the charge 0 lies 0.18 eV higher by a hydrogen-like estimate.", "Counting from the valence-band top, the study from r²SCAN+rVV10's energies, in HSE06's gap of 1.0 eV, has (+1/−1) at 0.21 eV. That puts (+1/−1) 0.81 eV below HSE06's conduction-band bottom.", "At a charge of +1, it has 2 Te at 1.82 to 2.14 Å. At a charge of −1, it has 1 Si at 1.48 Å."]}, "run_times": {"this_property": ["Our DFT code, r²SCAN DFPT permittivity and Born charges with their ground state (10 atoms, 98 k-points, further k-points of its own for the field's response): 83 s on 16 vCPUs (AMD EPYC).", "Our DFT code, RPA@r²SCAN dielectric matrix at one q-point with its ground state (10 atoms, 4 k-points, 1,240 empty bands, 150 eV screening cutoff): 28 s on 16 vCPUs (AMD EPYC).", "Our DFT code, DD-RSH-CAM single point (10 atoms, 4×4×4 k-mesh): 87 s on 16 vCPUs (AMD EPYC).", "Our DFT code, DD-RSH-CAM's screened stand-in single point with band energies (10 atoms, 4×4×4 k-mesh, bands at 2 k-points): 2.6 min on 16 vCPUs (AMD EPYC).", "Our DFT code, r²SCAN single point, 2 runs (10 atoms): 8 s (50 k-points) and 16 s (162 k-points) on 4 vCPUs (AMD EPYC).", "Our DFT code, r²SCAN single point with band energies, 2 runs (10 atoms, 98 k-points): 9 s (bands at 89 k-points) and 10 s (bands at 67 k-points) on 16 vCPUs (AMD EPYC).", "Our DFT code, r²SCAN single point with band energies, 3 runs (10 atoms): from 6 s (81 k-points, bands at 4 k-points) to 18 s (98 k-points, bands at 45 k-points) on 4 vCPUs (AMD EPYC), summing to 37 s.", "Our DFT code, HSE06 single point with band energies (10 atoms, 4×4×4 k-mesh, bands at 2 k-points): 3.4 min on 16 vCPUs (Intel Xeon).", "Our DFT code, r²SCAN DFPT Γ-point phonons, permittivity and Born charges with their ground state (10 atoms, 98 k-points, further k-points of its own for the field's response): 1.9 min on 16 vCPUs (AMD EPYC).", "pydefect, finite-size charge corrections, 15 runs: 2 to 4 s each on 4 vCPUs (AMD EPYC), summing to 48 s.", "Its runs, timed or not, include those on the perfect crystal, and the semilocal search for the defect's structures."]}}